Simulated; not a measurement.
{"formula": "BaCaAu", "space_group": "P2_1/c", "property": "Mössbauer parameters", "of": {"nucleus": "197Au"}, "method": {"name": "r²SCAN", "program": "dft", "known_error": "Those of linear gold(I) were 11 to 38% too small, and those of square-planar gold(III) up to 1.9 mm/s off, most of all where the measured one is near zero."}, "notes": ["Spin–orbit coupling is left out, which can move the gradients at and beside Au. In our tests it moved some heavy elements' by next to nothing, and Bi's in Bi₂Se₃ by over half.", "The line was fitted to shifts from −1.47 to +2.45 mm/s, so one outside that range may be further off."], "values": {"sites": {"Au": {"isomer_shift_mm_per_s": null, "quadrupole_splitting_mm_per_s": -0.97, "Vzz_1e21_V_per_m2": -9.12, "asymmetry": 0.16, "Vzz_axis": "at 77° to its shortest bond (to Ca)"}}}, "structure": {"cell": {"a": 9.049, "b": 6.573, "c": 8.67, "beta": 114.48}, "sites": [["Ba", "4e", 0.1492, 0.103, 0.3711], ["Ca", "4e", 0.4228, 0.6438, 0.6331], ["Au", "4e", 0.2518, 0.5646, 0.265]], "relaxed_in": "r²SCAN", "starting_structure": "a calculated one from the Alexandria database"}, "ground_state": {"method": "r²SCAN", "program": "dft", "energy_above_hull_meV_per_atom": null, "magnetic_order": "none"}, "notes_on_the_results": {"notes": ["The parameters are for atoms at rest. Velocities are for the γ ray of 77.3 keV. The splitting has the sign of eQVzz, for the ground level's tabulated quadrupole moment Q of +547 mb (Stone, IAEA, INDC(NDS)-0833, 2021).", "At Au the isomer shift comes out as +7.89 mm/s.", "By Löwdin's projections in the DFT code, Au's d orbitals hold 9.69 electrons, and dxy + dx²−y² − (dxz + dyz)/2 − dz² is −0.01, with z along the axis of Vzz. These counts move charge from anions to cations, so they compare only between sites with like neighbours, and to about 0.03 electron. A positive imbalance makes Vzz more positive, but uneven p orbitals, which aren't counted, often outweigh it.", "The isomer shift is against a source in Pt, from the density at the nucleus by a straight line that is fitted to the measured shifts of 12 sites. It misses those by nearly a fifth of their range, so the shift isn't given as a value.", "The remaining notes are on the crystal's structure and ground state.", "We don't give the energy above the hull, which is in doubt."]}, "run_times": {"this_property": ["r²SCAN single point with electric field gradients (12 atoms, 420 k-points): 2.8 min on 4 vCPUs (Intel Xeon).", "r²SCAN single point with electric field gradients on a coarser k-mesh as a check (12 atoms, 192 k-points): 1.9 min on 4 vCPUs (Intel Xeon).", "r²SCAN single point (12 atoms, 200 k-points): 40 s on 16 vCPUs (Intel Xeon).", "Together these used 30 vCPU-minutes."]}}